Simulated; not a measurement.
{"formula": "KPb2CrBr8", "space_group": "P2/m", "property": "relaxed structure and formation energy", "method": {"name": "r²SCAN+U+rVV10 (U = 1 eV on Cr)", "program": "dft", "known_error": "On oxides and halides with a U in our tests, it missed measured formation enthalpies by 0.03 eV per atom and volumes by 2% on average. Its competing phases and elements may have used any of our builds. Put on one zero, their energies agreed within 0.13 meV per atom in nine of ten, but about one magnetic run in fifty ended in another state."}, "notes": ["A learned potential took the relaxation's first steps, and DFT finished it. No distortion of lower symmetry was looked for, except any that an order of spins or orbitals brings, so the crystal may be unstable against one.", "The values with spin–orbit coupling rest on a further run, with no atom moved and the spins started along c. All the others leave it out. In our tests on four compounds of Pb, formation energies lay 0.12 eV per atom below measured enthalpies on average without the coupling, and 0.03 below with it.", "The hull is built from a list of measured and predicted phases of these elements, in the same method. Most of those were relaxed by a learned potential and then loosely by DFT, which in a few left the potential's cell as it was.", "The energies of the metals with a U, and of O₂, F₂ and Cl₂, each have a shift that is fitted to measured formation enthalpies.", "A label such as Br1 counts that element's sites, in the structure's order.", "The formation energy is relative to bcc K, fcc Pb, Cr's fitted energy and solid Br₂.", "Our list of phases has no other structure of this formula, so none was compared.", "Its gap is called direct or indirect in the zone of the magnetic cell, which is twice as large as the crystal's primitive cell and folds its bands.", "In our tests on five chlorides and bromides, the gap in r²SCAN with a U was up to 1.5 eV too narrow.", "r²SCAN+U+rVV10 can choose the wrong magnetic order, or give one to a crystal that really has none."], "values": {"formation_energy_eV_per_atom": -1.109, "energy_above_hull_meV_per_atom": 96, "band_gap_eV": 1.62, "gap_is_direct": true, "least_direct_gap_eV": 1.62, "density_g_per_cm3": 4.8, "volume_Å3_per_atom": 33.02, "magnetic_order": "antiferromagnetic", "kind_of_order_is_decided_in_this_method": true, "net_moment_μB_per_formula_unit": 0.0, "formation_energy_with_spin_orbit_eV_per_atom": -1.061, "band_gap_with_spin_orbit_eV": 1.53, "dimensions_of_bonding": 3, "is_polar": false, "nearest_neighbours_Å": {"Cr–Br": 2.53, "Pb–Br": 2.93, "K–Br": 3.11}, "neighbours": {"K": "6 Br (2 at 3.11 and 4 at 3.16 Å) [KBr₆ octahedron, angles 69 to 111°]", "Pb": "6 Br (2 at 2.93, 2 at 3.03 and 2 at 3.16 Å) [PbBr₆ octahedron, angles 77 to 98°]", "Cr": "6 Br (4 at 2.53 and 2 at 2.55 Å) [CrBr₆ octahedron]", "Br1": "2 Pb at 2.93 Å and 1 K at 3.11 Å", "Br2": "1 Cr at 2.55 Å and 2 Pb at 3.16 Å", "Br3": "1 Cr at 2.53 Å, 1 Pb at 3.03 Å and 1 K at 3.16 Å"}, "lowest_mixture_of_other_formulas": [{"formula": "KPb2Br5", "space_group": "P2_1/c", "share_of_atoms": 0.667, "formation_energy_eV_per_atom": -1.308, "structure_is_from": "the Materials Project"}, {"formula": "CrBr3", "space_group": "R-3", "share_of_atoms": 0.333, "formation_energy_eV_per_atom": -0.996, "structure_is_from": "the Materials Project"}], "energy_above_that_mixture_meV_per_atom": 96}, "structure": {"cell": {"a": 6.547, "b": 8.798, "c": 6.882, "beta": 91.34}, "sites": [["K", "1a", 0, 0, 0], ["Pb", "2l", 0.5, 0.2612, 0.5], ["Cr", "1b", 0, 0.5, 0], ["Br", "2m", 0.2599, 0, 0.6274], ["Br", "2n", 0.2045, 0.5, 0.6889], ["Br", "4o", 0.2355, 0.2966, 0.1359]], "relaxed_in": "r²SCAN+U+rVV10 (U = 1 eV on Cr)", "before_relaxation": {"source": "a calculated one from the Alexandria database", "space_group": "P2/m", "cell": {"a": 6.674, "b": 8.992, "c": 6.97, "beta": 91.58}, "sites": [["K", "1a", 0, 0, 0], ["Pb", "2l", 0.5, 0.2608, 0.5], ["Cr", "1b", 0, 0.5, 0], ["Br", "2m", 0.2678, 0, 0.6294], ["Br", "2n", 0.2086, 0.5, 0.6953], ["Br", "4o", 0.2277, 0.2995, 0.1406]]}}, "notes_on_the_results": {"notes": ["Through its 6 Br, Pb shares edges with 2 Pb, and corners with 4 Cr. Through its 6 Br, Cr shares corners with 8 Pb. That count leaves out K.", "Occupations of the d shells' natural orbitals, out of 1 for each spin, with U = 1 eV on Cr: Cr, majority 0.99 × 3, 0.42 × 2 and minority 0.25, 0.24, 0.08, 0.07 × 2."]}, "run_times": {"relaxation_and_ground_state": ["The learned potential PET-OMat, first guess at the structure, which DFT may not use (12 atoms): 15 s on 4 vCPUs (AMD EPYC).", "r²SCAN+U+rVV10 single point, 6 runs (12 atoms): from 10 s (16 k-points, light settings) to 19 s (24 k-points, spin-polarised, light settings) on 4 vCPUs (Intel Xeon), summing to 94 s.", "r²SCAN+U+rVV10 single point, 10 runs (spin-polarised): from 6 s (24 atoms, 12 k-points, light settings) to 29 s (12 atoms, 120 k-points) on 16 vCPUs, summing to 2.4 min.", "r²SCAN+U+rVV10 relaxation (12 atoms, 24 k-points, spin-polarised, 6 steps): 18 s on 16 vCPUs (Intel Xeon).", "r²SCAN+U+rVV10 single point with band energies, 4 runs (24 atoms, spin-polarised): from 43 s (12 k-points, bands at 11 k-points) to 5.0 min (60 k-points, bands at 61 k-points) on 16 vCPUs (Intel Xeon), summing to 8.6 min.", "r²SCAN+U+rVV10+SOC single point with band energies (24 atoms, 12 k-points, bands at 11 k-points): 2.2 min on 16 vCPUs (Intel Xeon).", "Together these used 3.7 vCPU-hours."]}}